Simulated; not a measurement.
{"formula": "VMnRh4Ga2", "space_group": "P4/mmm", "property": "relaxed structure and formation energy", "method": {"name": "r²SCAN", "program": "dft", "known_error": "On magnetic metals in our tests, it missed measured formation enthalpies by 0.08 eV per atom and volumes by 2% on average. Its competing phases and elements may have used any of our builds. Put on one zero, their energies agreed within 0.13 meV per atom in nine of ten, but about one magnetic run in fifty ended in another state."}, "notes": ["A learned potential took the relaxation's first steps, and DFT finished it. No distortion of lower symmetry was looked for, except any that an order of spins or orbitals brings, so the crystal may be unstable against one.", "The hull is built from a list of measured and predicted phases of these elements, in the same method. Most of those were relaxed by a learned potential and then loosely by DFT, which in a few left the potential's cell as it was.", "In our tests the cohesive energies of 22 transition metals missed by 0.4 eV per atom on average, and a compound carries its elements' errors in proportion.", "The states at the Fermi level are averaged over about 0.1 eV.", "A label such as Ga1 counts that element's sites, in the structure's order.", "Our list of phases has no other structure of this formula, so none was compared.", "r²SCAN can give a metal moments that are too large, or that the real one lacks, and can choose the wrong order."], "structure": {"cell": {"a": 4.255, "c": 6.04}, "sites": [["V", "1a", 0, 0, 0], ["Mn", "1d", 0.5, 0.5, 0.5], ["Rh", "4i", 0, 0.5, 0.2452], ["Ga", "1b", 0, 0, 0.5], ["Ga", "1c", 0.5, 0.5, 0]], "relaxed_in": "r²SCAN", "before_relaxation": {"source": "a calculated one from the Open Quantum Materials Database", "space_group": "P4/mmm", "cell": {"a": 4.255, "c": 6.159}, "sites": [["V", "1a", 0, 0, 0], ["Mn", "1d", 0.5, 0.5, 0.5], ["Rh", "4i", 0, 0.5, 0.245], ["Ga", "1b", 0, 0, 0.5], ["Ga", "1c", 0.5, 0.5, 0]]}}, "values": {"formation_energy_eV_per_atom": -0.661, "energy_above_hull_meV_per_atom": 0, "cohesive_energy_eV_per_atom": 5.08, "band_gap_eV": 0.0, "states_at_fermi_level_per_eV_per_atom": 0.36, "unenhanced_sommerfeld_coefficient_mJ_per_K2_per_mol_of_atoms": 0.85, "density_g_per_cm3": 9.97, "volume_Å3_per_atom": 13.67, "magnetic_order": "ferromagnetic", "kind_of_order_is_decided_in_this_method": true, "net_moment_μB_per_formula_unit": 6.06, "dimensions_of_bonding": 3, "is_polar": false, "nearest_neighbours_Å": {"Rh–Ga": 2.59, "V–Rh": 2.59, "Mn–Rh": 2.63}, "neighbours": {"V": "8 Rh at 2.59 Å and 6 Ga (4 at 3.01 and 2 at 3.02 Å)", "Mn": "8 Rh at 2.63 Å and 6 Ga (4 at 3.01 and 2 at 3.02 Å)", "Rh": "2 V at 2.59 Å, 4 Ga (2 at 2.59 and 2 at 2.63 Å), 2 Mn at 2.63 Å and 6 Rh (1 at 2.96, 4 at 3.01 and 1 at 3.08 Å)", "Ga1": "8 Rh at 2.63 Å, 4 Mn at 3.01 Å and 2 V at 3.02 Å", "Ga2": "8 Rh at 2.59 Å, 4 V at 3.01 Å and 2 Mn at 3.02 Å"}, "lowest_mixture_of_other_formulas": [{"formula": "MnRh3Ga2", "space_group": "P-3m1", "share_of_atoms": 0.75, "formation_energy_eV_per_atom": -0.729, "structure_is_by_analogy": true}, {"formula": "VRh", "space_group": "Cmmm", "share_of_atoms": 0.25, "formation_energy_eV_per_atom": -0.442, "structure_is_from": "the Materials Project"}], "energy_above_that_mixture_meV_per_atom": -3}, "notes_on_the_results": {"notes": ["The formation energy is relative to bcc V, antiferromagnetic δ-Mn (lower in r²SCAN than its usual form), fcc Rh and α-Ga."]}, "run_times": {"relaxation_and_ground_state": ["The learned potential PET-OMat, first guess at the structure, which DFT may not use (8 atoms): 9 s on 4 vCPUs (AMD EPYC).", "r²SCAN single point, 11 runs (spin-polarised): from 8 s (8 atoms, 96 k-points) to 44 s (16 atoms, 200 k-points, light settings) on 4 vCPUs (AMD EPYC), summing to 4.5 min.", "r²SCAN single point, 3 runs (spin-polarised, light settings): from 20 s (16 atoms, 250 k-points) to 25 s (32 atoms, 98 k-points) on 16 vCPUs (AMD EPYC), summing to 69 s.", "r²SCAN relaxation, 3 runs (8 atoms, spin-polarised): from 13 s (768 k-points, 4 steps) to 19 s (360 k-points, 5 steps) on 16 vCPUs (AMD EPYC), summing to 47 s.", "r²SCAN single point with band energies (8 atoms, 768 k-points, bands at 193 k-points, spin-polarised): 15 s on 16 vCPUs (AMD EPYC).", "Together these used 54 vCPU-minutes."]}}